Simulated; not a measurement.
{"formula": "Zn2(BO3)(OH)", "space_group": "P2_1", "property": "spin–orbit splittings at the band edges", "method": {"name": "r²SCAN with spin–orbit coupling", "program": "dft", "known_error": "In our tests on 11 semiconductors with no atom heavier than tellurium, r²SCAN's split-off energies were typically 5% under the measured ones (in Carrier and Wei, arXiv:cond-mat/0403409), while its gaps are usually too narrow, and its spin splittings have had only one test against measurement (Sakano et al., arXiv:1205.3005)."}, "notes": ["The bands, and so the gap, were made self-consistent with spin–orbit coupling, with no atom moved.", "Coordinates of k are in the reciprocal axes of the conventional cell.", "The remaining notes are on the crystal's structure and ground state.", "The gap in r²SCAN is typically 20 to 30% too narrow, by our tests."], "values": {"r²SCAN_gap_without_the_coupling_eV": 3.58, "r²SCAN_gap_with_the_coupling_eV": 3.58, "valence_top_at": "near k = (0.23, 0.35, −0.23)", "conduction_bottom_at": "Γ", "valence_spin_splitting_meV": 2, "conduction_spin_splitting_meV": 0, "conduction_spin_splitting_coefficient_α_eV_Å": "under 0.05"}, "measured": ["Measured: band gap 5.33 eV (powder, 295 K, diffuse reflectance)."], "structure": {"cell": {"a": 5.668, "b": 4.922, "c": 6.808, "beta": 98.31}, "sites": [["Zn", "2a", 0.0572, 0, 0.1454], ["Zn", "2a", 0.4273, 0.5171, 0.6277], ["H", "2a", 0.0208, 0.6783, 0.5345], ["B", "2a", 0.3268, 0.5021, 0.2078], ["O", "2a", 0.0822, 0.5174, 0.6089], ["O", "2a", 0.1553, 0.6375, 0.0816], ["O", "2a", 0.3456, 0.2243, 0.1922], ["O", "2a", 0.4719, 0.6376, 0.3549]], "relaxed_in": "r²SCAN", "starting_structure": "a calculated one from the Open Quantum Materials Database"}, "ground_state": {"method": "r²SCAN", "program": "dft", "energy_above_hull_meV_per_atom": 9, "magnetic_order": "none"}, "notes_on_the_results": {"notes": ["Without the coupling, neither edge is a threefold level that lies clear of the other bands, so no split-off energy is given.", "Spins at the valence edge: the band's two branches lie 2.4 meV apart. The edge is a valley away from the k-points at which time reversal makes them meet, so it has no linear coefficient.", "Spins at the conduction edge: the band's two branches lie within 1 meV of each other. Near Γ they have no splitting that is linear in k, or one with a coefficient under 0.05 eV Å."]}, "run_times": {"this_property": ["r²SCAN+SOC single point with band energies (16 atoms, 48 k-points, with a search for the band edges over many further k-points): 39 s on 16 vCPUs (AMD EPYC)."]}}